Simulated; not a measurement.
{"formula": "RbK3Cu2As2", "space_group": "Pm", "property": "band gap", "method": {"name": "HSE06, without phonons or spin–orbit coupling, but for the values that name the coupling", "program": "dft", "known_error": "In our tests on 80 compounds of Cu or Ag, HSE06 missed the measured gap by 0.35 eV on average, and was usually too narrow."}, "notes": ["Coordinates of k are in the reciprocal axes of the conventional cell."], "structure": {"cell": {"a": 6.127, "b": 5.839, "c": 6.495, "beta": 106.39}, "sites": [["Rb", "1a", 0, 0, 0], ["K", "1a", 0.3465, 0, 0.6721], ["K", "1b", 0.0732, 0.5, 0.3583], ["K", "1b", 0.731, 0.5, 0.6881], ["Cu", "2c", 0.5415, 0.2514, 0.1822], ["As", "1a", 0.7665, 0, 0.4297], ["As", "1b", 0.3123, 0.5, 0.9354]], "relaxed_in": "r²SCAN+rVV10", "starting_structure": "a calculated one from the Open Quantum Materials Database"}, "values": {"band_gap_eV": 1.81, "gap_type": "indirect", "valence_top_at": "zone-boundary point k = (0.5, 0, −0.5)", "conduction_bottom_at": "Γ", "least_direct_gap_eV": 1.89, "least_direct_gap_at": "Γ", "band_gap_with_spin_orbit_eV": 1.8}, "ground_state": {"method": "r²SCAN+rVV10", "program": "dft", "energy_above_hull_meV_per_atom": 4, "band_gap_eV": 1.3, "magnetic_order": "none"}, "notes_on_the_results": {"notes": ["The gap with spin–orbit coupling is HSE06's, less the 0.01 eV that the coupling takes from the gap in r²SCAN on this structure."]}, "run_times": {"this_property": ["HSE06 single point with band energies (8 atoms, 72 k-points, bands at 4 k-points): 21 s on 16 vCPUs (AMD EPYC).", "r²SCAN single point, 2 runs (8 atoms): 7 s (40 k-points) and 19 s (180 k-points) on 4 vCPUs (AMD EPYC).", "r²SCAN single point with band energies, 2 runs (8 atoms, 40 k-points): 8 s (bands at 10 k-points) and 20 s (bands at 111 k-points) on 4 vCPUs (AMD EPYC).", "r²SCAN+SOC single point with band energies (8 atoms, 40 k-points, with a search for the band edges over many further k-points): 24 s on 16 vCPUs (AMD EPYC).", "Together these used 16 vCPU-minutes.", "Of these, the runs added for a study of the band edges with spin–orbit coupling (methods run: r²SCAN, r²SCAN+SOC) used 10 vCPU-minutes.", "A calculation may also rest on runs that weren't added for it."]}}